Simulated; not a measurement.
{"formula": "Ag2MgScF7", "space_group": "Imm2", "property": "surface energy and band edges", "of": {"face": "(1 1 0)", "terminations": ["half a plane of F, with F at 0.41 Å, F at 0.91 Å, F at 1.02 Å and Ag at 1.43 Å beneath it as cut", "half a plane of F, with F at 0.40 Å, F at 0.91 Å, F at 1.02 Å and Ag at 1.43 Å beneath it as cut"]}, "method": {"name": "r²SCAN on a slab", "program": "dft"}, "notes": ["The cut leaves half of one plane on each side, and a face that ends in a whole plane can have very different values.", "The cut breaks 8.0 Ag–F (2.48 to 2.55 Å), 4.0 Sc–F (2.01 Å) and 2.0 Mg–F (1.96 Å) bonds per nm², besides 2.0 Ag–F (2.82 Å) contacts, for the two new faces together.", "The slab's two sides differ, so its energy and stress are their means, and any pair of numbers is in the order of the terminations.", "The slab is bare and stoichiometric. A learned potential (PET-OMat) chose its cut and starting positions, from which r²SCAN relaxed it, with its middle held.", "The remaining notes are on the crystal's structure and ground state.", "r²SCAN puts Cu's and Ag's filled d levels too high, so such a compound's gap is typically 1 to 2 eV too narrow, and can close."], "caution": "Some of these results are doubtful; see the notes after them.", "structure": {"cell": {"a": 7.408, "b": 10.487, "c": 7.779}, "sites": [["Ag", "4c", 0.2431, 0, 0], ["Ag", "4d", 0, 0.2632, 0.2132], ["Mg", "4c", 0.2483, 0, 0.4644], ["Sc", "4d", 0, 0.2482, 0.7166], ["F", "2a", 0, 0, 0.3841], ["F", "2b", 0, 0.5, 0.0402], ["F", "4d", 0, 0.1535, 0.9452], ["F", "4d", 0, 0.349, 0.4921], ["F", "8e", 0.1983, 0.1325, 0.6393], ["F", "8e", 0.1995, 0.3674, 0.7884]], "relaxed_in": "r²SCAN", "starting_structure": "a calculated one from the Materials Cloud three-dimensional crystals database, as copied in the data set Massive Atomic Diversity", "slab": {"atoms": 132, "thickness_A": 18.2, "surface_cell": {"a": 7.51, "b": 13.32, "gamma": 92.4}}}, "values": {"mean_surface_energy_J_per_m2": null, "ionisation_energy_eV": null, "electron_affinity_eV": null}, "ground_state": {"method": "r²SCAN", "program": "dft", "energy_above_hull_meV_per_atom": 8, "magnetic_order": "none"}, "notes_on_the_results": {"notes": ["More than 3.5 Å below the face, neighbouring atoms move 0.5 Å against each other as the slab relaxes, so it may no longer be a piece of this crystal. So its figures are unreliable, and none is given as a value."], "on_the_method": {"known_error": "None applies, since it gives no value."}}, "run_times": {"this_property": ["The learned potential PET-OMat, first guess at the structure, which DFT may not use (22 atoms): 15 s on 4 vCPUs (AMD EPYC).", "The learned potential PET-OMat, screening and relaxations of candidate slabs, 5 runs (at most 128 atoms): from 2.6 min (1 face) to 15 min (12 faces) on 16 vCPUs (AMD EPYC), summing to 32 min.", "r²SCAN single point, 29 runs: from 15 s (44 atoms, 24 k-points) to 10 min (154 atoms, 32 k-points, cell with vacuum) on 16 vCPUs (AMD EPYC), summing to 56 min.", "r²SCAN single point, 6 runs (22 atoms): from 19 s (36 k-points) to 42 s (90 k-points) on 4 vCPUs (AMD EPYC), summing to 2.6 min.", "r²SCAN relaxation in a fixed cell, 4 runs (6 k-points, cell with vacuum): from 2.3 min (88 atoms, 12 steps) to 3.9 min (132 atoms, 9 steps) on 16 vCPUs (AMD EPYC), summing to 12 min.", "r²SCAN single point with band energies, 2 runs (132 atoms, 6 k-points, bands at 17 k-points, cell with vacuum): 3.6 to 3.9 min each on 16 vCPUs (AMD EPYC).", "r²SCAN single point with band energies (22 atoms, 3×3×3 k-mesh, bands at 1 k-point): 14 s on 4 vCPUs (AMD EPYC).", "HSE06 single point with band energies (22 atoms, 3×3×3 k-mesh, bands at 1 k-point): 41 s on 16 vCPUs (AMD EPYC).", "Together these used 29 vCPU-hours.", "These runs were for 12 cuts of its faces together."]}}